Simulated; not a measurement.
{"formula": "C6H4ClIO2S", "space_group": "P2_1/c", "property": "electric field gradients and quadrupole couplings", "method": {"name": "r²SCAN+rVV10", "program": "dft", "known_error": "In our tests on 74 crystals, 83 quadrupole couplings of various elements lay typically 10% from the measured ones, and within 25% four times in five, though small ones can be far off."}, "notes": ["The gradients are for atoms at rest. Vzz is the tensor's principal value of largest size. A coupling is the size of eQVzz/h, for the isotope's tabulated quadrupole moment Q (Stone, IAEA, INDC(NDS)-0833, 2021). A site's number counts its element's sites in the structure's order.", "Spin–orbit coupling is left out, which can move the gradients at and beside I. In our tests it moved some heavy elements' by next to nothing, and Bi's in Bi₂Se₃ by over half.", "Our tests had no ²H. Where water or a CH₃, NH₃ or NH₄ group turns, a measured coupling is an average, and can be far smaller.", "The remaining notes are on the crystal's structure and ground state.", "In a crystal of molecules, the gap in r²SCAN+rVV10 was typically 35 to 45% narrower than by G₀W₀ in our tests.", "With spin–orbit coupling a gap in r²SCAN+rVV10 is usually too narrow, so it needn't be nearer the real one than the gap without."], "caution": "Some of these results are doubtful; see the notes after them.", "values": {"sites": {"C1": {"Vzz_1e21_V_per_m2": 2.78, "asymmetry": 0.35}, "C2": {"Vzz_1e21_V_per_m2": 3.69, "asymmetry": 0.08}, "C3": {"Vzz_1e21_V_per_m2": -2.63, "asymmetry": 0.1}, "C4": {"Vzz_1e21_V_per_m2": 3.06, "asymmetry": 0.08}, "C5": {"Vzz_1e21_V_per_m2": -1.88, "asymmetry": 0.84}, "C6": {"Vzz_1e21_V_per_m2": 3.26, "asymmetry": 0.43}, "H1": {"Vzz_1e21_V_per_m2": 2.82, "asymmetry": 0.05, "isotope": "2H", "quadrupole_coupling_size_MHz": 0.195, "highest_NQR_line_MHz": 0.148}, "H2": {"Vzz_1e21_V_per_m2": 2.83, "asymmetry": 0.07, "isotope": "2H", "quadrupole_coupling_size_MHz": 0.195, "highest_NQR_line_MHz": 0.15}, "H3": {"Vzz_1e21_V_per_m2": 2.86, "asymmetry": 0.06, "isotope": "2H", "quadrupole_coupling_size_MHz": 0.198, "highest_NQR_line_MHz": 0.151}, "H4": {"Vzz_1e21_V_per_m2": 2.81, "asymmetry": 0.06, "isotope": "2H", "quadrupole_coupling_size_MHz": 0.194, "highest_NQR_line_MHz": 0.148}, "O1": {"Vzz_1e21_V_per_m2": 11.6, "asymmetry": 0.19, "isotope": "17O", "quadrupole_coupling_size_MHz": 7.18, "highest_NQR_line_MHz": 2.14}, "O2": {"Vzz_1e21_V_per_m2": 11.5, "asymmetry": 0.21, "isotope": "17O", "quadrupole_coupling_size_MHz": 7.09, "highest_NQR_line_MHz": 2.11}, "S": {"Vzz_1e21_V_per_m2": 7.03, "asymmetry": 0.05, "isotope": "33S", "quadrupole_coupling_size_MHz": 11.8, "highest_NQR_line_MHz": 5.9}, "I": {"Vzz_1e21_V_per_m2": 119, "asymmetry": 0.16, "isotope": "127I", "quadrupole_coupling_size_MHz": 1976, "highest_NQR_line_MHz": 590}, "Cl": {"Vzz_1e21_V_per_m2": 33.0, "asymmetry": 0.11, "Vzz_axis": "towards a neighbouring S", "isotope": "35Cl", "quadrupole_coupling_size_MHz": 65.1, "highest_NQR_line_MHz": 32.6}}}, "structure": {"cell": {"a": 8.285, "b": 12.66, "c": 9.537, "beta": 124.58}, "sites": [["C", "4e", 0.0283, 0.0884, 0.1627], ["C", "4e", 0.0389, 0.5137, 0.7212], ["C", "4e", 0.1857, 0.1313, 0.1669], ["C", "4e", 0.2051, 0.5751, 0.7814], ["C", "4e", 0.3543, 0.0699, 0.2312], ["C", "4e", 0.3628, 0.5337, 0.7858], ["H", "4e", 0.0848, 0.045, 0.7818], ["H", "4e", 0.1036, 0.6348, 0.3881], ["H", "4e", 0.2127, 0.6551, 0.825], ["H", "4e", 0.4932, 0.5805, 0.8322], ["O", "4e", 0.2834, 0.5365, 0.1685], ["O", "4e", 0.3824, 0.721, 0.1659], ["S", "4e", 0.429, 0.6179, 0.2406], ["I", "4e", 0.1459, 0.2161, 0.5677], ["Cl", "4e", 0.4913, 0.1391, 0.0136]], "relaxed_in": "r²SCAN+rVV10", "starting_structure": "a measured one from the Crystallography Open Database"}, "ground_state": {"method": "r²SCAN+rVV10", "program": "dft", "energy_above_hull_meV_per_atom": 312, "magnetic_order": "none"}, "notes_on_the_results": {"notes": ["Among the atoms of Cl, Vzz lies along 2 different directions.", "By Löwdin's projections, Cl's p orbital along the axis of Vzz holds 1.37 electrons, and the two across it 1.94 each on average. These counts move charge from anions to cations, so they compare only between sites with like neighbours, and to about 0.03 electron. In our tests such counts followed large changes of a gradient, but not always those of about 10%.", "Where the asymmetry is near 1, Vzz's sign and axis say little.", "The remaining notes are on the crystal's structure and ground state.", "The ground state's band edges weren't searched for again with spin–orbit coupling, so its gap with that may be too wide."]}, "run_times": {"this_property": ["r²SCAN+rVV10 single point with electric field gradients (60 atoms, 48 k-points): 21 s on 16 vCPUs (AMD EPYC).", "r²SCAN+rVV10 single point (60 atoms, 48 k-points): 29 s on 16 vCPUs (AMD EPYC).", "Together these used 13 vCPU-minutes."]}}